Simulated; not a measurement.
{"property": "capture of carriers at a defect's level", "host": "4H-SiC", "formula": "SiC", "space_group": "P6_3mc", "defect": "As on a site of Si next to a vacancy of C", "symbol": "As_Si–v_C", "level": "(+2/+1)", "lies_on": "the hexagonal site of C and the hexagonal site of Si", "series": ["Capture at the levels of As_Si–v_C in 4H-SiC", "Capture at the (+2/+1) level of As_Si in 4H-SiC, alone and with a neighbouring defect", "Capture at the (+2/+1) level of v_C in 4H-SiC, alone and with a neighbouring defect"], "method": "Every value is calculated by DFT, and not measured, in our plane-wave PAW DFT code. Each is under its method's name: the screened hybrid HSE06; DD-r²SCAN, which is r²SCAN with a share of 1/ε∞ = 0.151 of unscreened exact exchange; the middle-range hybrid HISS; or plain r²SCAN, whose gap is too narrow. The cell has 160 sites, on r²SCAN's lattice, with a shifted 2×2×2 k-mesh and smooth cutoffs centred on 390 eV (HSE06, DD-r²SCAN, HISS and r²SCAN). Each charge's start came from a search of many sites, shapes and spins in r²SCAN and HSE06, on an earlier build. HSE06 relaxed those starts. To find two states that a downhill path joins, one charge's structure is then given the other charge and relaxed. Each method relaxed both states at those spins, and followed each along the line through the minima, with closed shells kept unpolarised. Lower electronic states were searched for at both minima's structures, and not at the other points. The points take a looser SCF tolerance than the default, which moved a test's energy by under 0.2 meV. Where the carrier leaves its orbital on the defect, the difference of the two curves is extended as a straight line. Levels have Kumagai and Oba's correction (Phys. Rev. B 89, 195205), and count from that method's own band edges. The ions beyond the cell are added, as a second vibration that a point charge displaces, to the relaxation energies, Huang–Rhys factors, light, barriers and cross-sections. Cross-sections follow Alkauskas, Yan and Van de Walle (Phys. Rev. B 90, 075202), on each method's anharmonic curves. All take HSE06's electron–phonon coupling with the bands within 26 meV of the edge, uncorrected for the cell's charge, and a point charge's Sommerfeld factor at HSE06's harmonic mean mass. That analysis is by our own code. There is no spin–orbit coupling, dispersion term, vibrational entropy or narrowing of the gap by vibrations.", "lab_check": {"result": "This kind missed most of the marks that were set before it was compared with measurements. Only its levels passed. The figures are HSE06's, mostly for Si, Ge and GaN, and no gate oxide or silicon nitride was checked.", "levels": "Passed in HSE06 and DD-r²SCAN, and missed in the other two. 55 of 57 were found, and missed by 0.13 eV on average (10% of the gap), and by up to 0.67. DD-r²SCAN's missed by 0.13, HISS's by 0.18 and r²SCAN's by 0.28. Differences within a host missed by 0.14 eV, which is 90% of their mean size, though those over 0.2 eV had the right sign in 93% of pairs. The only three in oxides (Ga₂O₃ and ZnO) were all about 0.4 eV too shallow (34 to 71% of their depth). HSE06's gaps of GaN and AlN are 8% too narrow, and the other hybrids' 5 to 16% too wide. Oxides' gaps may be further off.", "relaxation_energies": "Missed. 20 were too large by 0.17 eV on average (53% of the measured mean), as an offset and not a factor, and the other hybrids' were larger still. In GaN about 0.07 eV of that comes from how the measured ones are defined. Changes within a host were good to 28%, and those over 0.1 eV had the right sign in 96% of pairs. Ten phonon energies were 37% too low, largely as they leave out the ions beyond the cell.", "light": "Missed. All 16 energies were too low, by 0.45 eV on average (17%; DD-r²SCAN's missed by 12% and HISS's by 11%) and by up to 1.3 in ZnO, though changes over 0.2 eV within a host all had the right sign. Ten widths in GaN were within 11% on average, but their order was unreliable.", "cross_sections": "Missed badly. 30 of 44 got a value. The 16 that release under three times their relaxation energy were off by a median factor of 10, and by up to 10⁵. The other 14 were off by a median factor of about 6,000, and by up to 10¹⁰ or more, nearly all too low, as were all 7 at attractive centres.", "barriers": "Missed. The cross-sections' own had a value for only 11, which missed by 0.02 eV on average, or as much as their size. Of the 16 classical barriers on the curves, 8 were under 0.1 eV, and the rest were 0.12 to 2.3 eV. So a high barrier or a small cross-section here doesn't show that the real capture is slow."}, "known_error": "A random sample, of 69 levels of 25 defects, was repeated in HSE06 in a cell about twice as large, at one k-point. In gaps over 2 eV the levels moved by 0.3% of the gap on average, the relaxation energies by 1.5% of their mean and the barriers by 5% of theirs. In narrower gaps those were 1.3%, 7% and 27%, the last mostly in a few cases. Cross-sections typically moved under twofold, but at worst by over 10⁵ (in Ge). By the later, fuller set of those repeats, about one in nine distances between the minima, and one in seven Huang–Rhys factors, moved by 10% or more. Searching 26 crossings in all coordinates changed their barriers by about 20% of their mean, and lowered 5 by over 0.1 eV. In a small cell, VASP's HSE06 repeated 172 sums of the two relaxation energies to 0.3% of their mean in the wider gaps, and to 0.5% in the narrower. In one more it ended in another electronic state, and was 55% higher. A barrier that rests on an extended curve is rough. Searching 61 defects again, with three times the random moves, found a lower state at 7 of their 183 stable charges (4%).", "definitions": "Q is the mass-weighted distance along the straight line from the higher charge's minimum (x = 0) to the lower's (x = 1). A charge's relaxation energy is its energy at the other's structure above its own minimum. Its phonon energy is from the cell's curvature along Q about that minimum, and its Huang–Rhys factor counts the phonons in its relaxation. A barrier on the curves is the least classical energy at which the two states meet, with the carrier at its band's edge. Tunnelling or a crossing off the line can make a real activation energy far lower, and a repulsive centre's field adds to it. Marcus's is (released − λ)²/4λ, for the mean relaxation energy λ, where the two are within twofold. A capture is inverted if it releases more than the final charge's relaxation energy. Light's energies are vertical ones, between the level and that band's edge. They're given where they lie in the gap and both charges keep the carrier on the defect, and don't show that it glows. A width is at half height, for a Gaussian. It takes one vibration along the line for all those in the cell, and so is narrower than they would give wherever soft and stiff ones both take part. A cross-section is for direct capture by many phonons alone, into one final structure, and is the coefficient over √(3kT/m), with the density-of-states mass. It leaves out capture through excited or hydrogen-like states, other vibrations, Auger capture and light, so a real one can be far larger. The carrier is taken to be in its band, though many oxides trap holes by themselves. A host's atom between the sites, with an empty site beside it, has sometimes just swung aside by about 1 Å, with its bonds whole. A small v is a vacancy.", "band_gap_eV": {"HSE06": 3.14, "DD-r²SCAN": 3.5, "HISS": 3.68, "r²SCAN": 2.61}, "level_above_valence_band_eV": {"HSE06": 0.86, "DD-r²SCAN": 1.05, "HISS": 1.2, "r²SCAN": 0.53}, "distance_between_the_minima_u½Å": {"HSE06": 1.44, "DD-r²SCAN": 1.42, "HISS": 1.5, "r²SCAN": 1.36}, "longest_move_of_an_atom_Å": {"HSE06": 0.14, "DD-r²SCAN": 0.13, "HISS": 0.14, "r²SCAN": 0.13}, "part_of_each_relaxation_energy_from_ions_beyond_the_cell_eV": 0.09, "states": [{"charge": 2, "net_spin_μB": 1, "structure_in_HSE06": "One As lies on a 4-fold site of Si, with 3 C at 1.95 Å. A 4-fold site of C is empty, 1.86 Å from the As.", "relaxation_energy_eV": {"HSE06": 0.45, "DD-r²SCAN": 0.45, "HISS": 0.5, "r²SCAN": 0.42}, "phonon_energy_meV": {"HSE06": 38, "DD-r²SCAN": 39, "HISS": 38, "r²SCAN": 38}, "Huang_Rhys_factor": {"HSE06": 10.0, "DD-r²SCAN": 10.0, "HISS": 11.0, "r²SCAN": 9.3}}, {"charge": 1, "net_spin_μB": 0, "structure_in_HSE06": "One As lies on a 4-fold site of Si, with 3 C at 1.96 Å. A 4-fold site of C is empty, 1.88 Å from the As.", "relaxation_energy_eV": {"HSE06": 0.44, "DD-r²SCAN": 0.45, "HISS": 0.49, "r²SCAN": 0.41}, "phonon_energy_meV": {"HSE06": 40, "DD-r²SCAN": 40, "HISS": 40, "r²SCAN": 39}, "Huang_Rhys_factor": {"HSE06": 9.7, "DD-r²SCAN": 9.6, "HISS": 11.0, "r²SCAN": 8.8}}], "electron_capture": {"reaction": "As_Si–v_C(+2) + e⁻ → As_Si–v_C(+1)", "centre": "attractive", "energy_released_eV": {"HSE06": 2.28, "DD-r²SCAN": 2.45, "HISS": 2.48, "r²SCAN": 2.07}, "barrier_rests_on_an_extended_curve_in": "HSE06, DD-r²SCAN, HISS and r²SCAN", "barrier_on_the_curves_eV": {"HSE06": "over 2.5", "DD-r²SCAN": "over 2.5", "HISS": "over 2.5", "r²SCAN": "over 2.5"}, "Marcus's_barrier_eV": {"HSE06": 1.89, "DD-r²SCAN": 2.23, "HISS": 2.01, "r²SCAN": 1.68}, "emitted_light_eV": {"HSE06": 1.84, "DD-r²SCAN": 2.01, "HISS": 1.99, "r²SCAN": 1.67}, "its_width_at_0_K_eV": {"HSE06": 0.36, "DD-r²SCAN": 0.36, "HISS": 0.37, "r²SCAN": 0.35}, "absorbed_light_that_frees_the_carrier_eV": {"HSE06": 2.73, "DD-r²SCAN": 2.91, "HISS": 2.98, "r²SCAN": 2.49}, "doubts_on_the_cross_section": "In HSE06 the capture releases over three times its relaxation energy, where one vibration gives far too little, and other routes usually take over. An attractive centre often captures much faster through its hydrogen-like states.", "direct_multiphonon_cross_section_at_300_K_cm²": {"HSE06": "under 1e-24", "DD-r²SCAN": "under 1e-24", "HISS": "under 1e-24", "r²SCAN": 4.4e-24}, "in_HSE06": {"coupling_eV_per_u½Å": 0.044, "coupling_taken_at": "As_Si–v_C(+1)", "Sommerfeld_factor_at_300_K": 19.0}}, "hole_capture": {"reaction": "As_Si–v_C(+1) + h⁺ → As_Si–v_C(+2)", "centre": "repulsive", "energy_released_eV": {"HSE06": 0.86, "DD-r²SCAN": 1.05, "HISS": 1.2, "r²SCAN": 0.53}, "barrier_on_the_curves_eV": {"r²SCAN": 0.01}, "Marcus's_barrier_eV": {"HSE06": 0.1, "DD-r²SCAN": 0.2, "HISS": 0.25, "r²SCAN": 0.01}, "emitted_light_eV": {"HSE06": 0.41, "DD-r²SCAN": 0.6, "HISS": 0.7, "r²SCAN": 0.12}, "its_width_at_0_K_eV": {"DD-r²SCAN": 0.37, "HISS": 0.38}, "absorbed_light_that_frees_the_carrier_eV": {"HSE06": 1.3, "DD-r²SCAN": 1.5, "HISS": 1.69, "r²SCAN": 0.94}, "doubts_on_the_cross_section": "The coupling along the line is very weak, as it is where symmetry forbids it, so other vibrations, or a band just past the edge, may carry the capture. With the coupling at As_Si–v_C(+1) instead, HSE06 gives 3.6e-22 cm².", "direct_multiphonon_cross_section_at_300_K_cm²": {"HSE06": 2.1e-20, "DD-r²SCAN": 3e-21, "HISS": 1e-21, "r²SCAN": 1.2e-19}, "its_range_among_the_hybrids_in_decades": 1.3, "in_HSE06": {"coupling_eV_per_u½Å": 0.0025, "coupling_taken_at": "As_Si–v_C(+2)", "Sommerfeld_factor_at_300_K": 0.0028, "coefficient_at_300_K_cm³_per_s": 1.9e-13, "cross_section_cm²": {"150 K": 2.5e-21, "450 K": 6.5e-20}, "its_activation_energy_near_300_K_eV": 0.08}}, "agreement_between_methods": {"the_level_lies": {"in the gap's lower half": "HSE06, DD-r²SCAN, HISS and r²SCAN"}, "the_lower_barrier_on_the_curves_is": {"the hole's": "HSE06, DD-r²SCAN, HISS and r²SCAN"}, "the_electron's_capture_is": {"inverted": "HSE06, DD-r²SCAN, HISS and r²SCAN"}, "the_hole's_capture_is": {"inverted": "HSE06, DD-r²SCAN, HISS and r²SCAN"}, "range_of_λ_among_the_hybrids_as_percent_of_its_mean": 10}, "atoms_in_HSE06": {"orbital_that_takes_the_carrier": "By Löwdin's projections at x = 0.5 and one k-point, which can make like atoms differ, it has 28% on As1 (mostly p), 10% on Si2 (mostly p), 10% on Si1 (mostly p) and 10% on Si3 (mostly p), and 6% on the half of the atoms that is furthest from the defect.", "bonds_and_near_distances_that_change_most_Å_from_+2_to_+1": ["Si3–Si1 3.282 → 3.051", "Si3–Si2 3.282 → 3.053", "Si2–Si1 3.283 → 3.061", "C6–Si3 1.847 → 1.883", "Si3–C7 1.847 → 1.883", "C8–Si1 1.849 → 1.884", "C9–Si2 1.849 → 1.883", "Si1–C4 1.847 → 1.881", "Si2–C5 1.847 → 1.881"], "shortest_distances_between_a_vacancy's_neighbours_Å": ["Si–As 3.19 → 3.14 (3.08 in the perfect crystal)", "Si–As 3.19 → 3.14 (3.08 in the perfect crystal)", "Si–Si 3.28 → 3.05 (3.08 in the perfect crystal)", "Si–As 3.19 → 3.15 (3.08 in the perfect crystal)", "Si–Si 3.28 → 3.05 (3.08 in the perfect crystal)", "Si–Si 3.28 → 3.06 (3.08 in the perfect crystal)"], "columns": "atom | place at x = 0, in Å from the defect's middle | move to x = 1, in Å | moments at x = 0 and 1, in μB | Bader charges likewise", "nearest_atoms": ["As1 | 0.00 0.00 -0.93 | 0.00 0.00 -0.02 | 0.21 0.00 | 0.86 0.79", "C1 | -1.57 -0.91 -1.63 | -0.01 -0.01 -0.04 | 0.04 0.00 | -2.37 -2.42", "C2 | 0.00 1.82 -1.63 | 0.00 0.01 -0.04 | 0.04 0.00 | -2.37 -2.42", "C3 | 1.57 -0.91 -1.63 | 0.01 -0.01 -0.04 | 0.04 0.00 | -2.37 -2.42", "Si1 | 0.00 1.90 1.63 | 0.00 -0.13 0.02 | 0.11 0.00 | 2.42 2.28", "Si2 | 1.64 -0.95 1.63 | -0.11 0.06 0.02 | 0.11 0.00 | 2.42 2.28", "Si3 | -1.64 -0.95 1.63 | 0.12 0.07 0.02 | 0.11 0.00 | 2.42 2.27", "C4 | 1.53 2.64 0.92 | -0.02 -0.03 0.00 | 0.01 0.00 | -2.82 -2.81", "C5 | 3.05 0.01 0.92 | -0.03 0.00 0.01 | 0.01 0.00 | -2.82 -2.81", "C6 | -3.05 0.01 0.92 | 0.03 0.00 0.00 | 0.00 0.00 | -2.82 -2.80", "C7 | -1.52 -2.65 0.92 | 0.01 0.03 0.00 | 0.00 0.00 | -2.82 -2.81", "C8 | -1.53 2.64 0.92 | 0.02 -0.02 0.00 | 0.00 0.00 | -2.82 -2.80", "C9 | 1.52 -2.65 0.92 | -0.01 0.03 0.00 | 0.00 0.00 | -2.82 -2.81"]}, "curves_in_HSE06": {"columns": "x | Q in u½Å | the cell's energy in eV above its own minimum, of As_Si–v_C(+2) | of As_Si–v_C(+1). Brackets mark a point that the curve leaves out, as one charge's electrons are changing their state there or before it, and a dash one that wasn't obtained.", "points": ["-2.99 | -4.30 | 2.587 | (3.946)", "-2.10 | -3.02 | 1.368 | 2.641", "-1.33 | -1.92 | 0.583 | 1.652", "-0.63 | -0.90 | 0.135 | 0.878", "0.00 | 0.00 | 0.000 | 0.354", "0.25 | 0.36 | 0.022 | 0.204", "0.50 | 0.72 | 0.089 | 0.093", "0.75 | 1.08 | 0.201 | 0.024", "1.00 | 1.44 | 0.360 | 0.000", "1.61 | 2.32 | 0.941 | 0.151", "2.21 | 3.18 | 1.771 | 0.616", "2.79 | 4.02 | (2.810) | 1.417", "3.38 | 4.87 | – | 2.624"]}, "host_crystal": {"primitive_cell_Å": ["3.0779 0.0000 0.0000", "-1.5390 2.6655 0.0000", "0.0000 0.0000 10.0772"], "supercell_matrix": [[0, 4, 0], [2, -1, -1], [-5, -2, 0]], "nearest_image_Å": 12.3, "means_over_directions_in_r²SCAN": {"optical_permittivity": 6.64, "static_permittivity": 10.0, "mean_longitudinal_optical_phonon_meV": 121}, "masses_of_one_band_and_valley_in_HSE06": {"electron": {"density_of_states": 0.35, "harmonic_mean": 0.34}, "hole": {"density_of_states": 1.6, "harmonic_mean": 0.68}}}, "run_times": ["HSE06 relaxation and search for lower electronic states in our DFT code, 3 runs (159 atoms): 20 to 26 s each on one H200.", "HSE06 in our DFT code: both charges' relaxations, the points of both curves, and the searches for lower electronic states (159 atoms): 176 s on one H200.", "HSE06 relaxation of the perfect supercell, and band edges in the primitive cell, in our DFT code (160 atoms): 12 s on one H200.", "HSE06 electron–phonon couplings with the band edges in our DFT code (159 atoms): 100 s on one H200.", "DD-r²SCAN in our DFT code: both charges' relaxations, the points of both curves, and the searches for lower electronic states (159 atoms): 244 s on one H200.", "DD-r²SCAN relaxation of the perfect supercell, and band edges in the primitive cell, in our DFT code (160 atoms): 15 s on one H100.", "HISS in our DFT code: both charges' relaxations, the points of both curves, and the searches for lower electronic states (159 atoms): 253 s on one H200.", "HISS relaxation of the perfect supercell, and band edges in the primitive cell, in our DFT code (160 atoms): 33 s on one H200.", "r²SCAN in our DFT code: both charges' relaxations, the points of both curves, and the searches for lower electronic states (159 atoms): 790 s on 32 vCPUs (AMD EPYC).", "r²SCAN relaxation of the perfect supercell, and band edges in the primitive cell, in our DFT code (160 atoms): 17 s on 32 vCPUs (AMD EPYC)."]}